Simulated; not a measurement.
{"what": "The passage of one Nb atom through monolayer 1H-WS₂ with two neighbouring S vacancies in the upper face.", "series": ["Metals through monolayer 1H-WS₂ with two neighbouring S vacancies in the upper face (the metal changes)", "Nb through openings in monolayer 1H-WS₂ (the opening changes)"], "method": "Plane-wave PAW DFT in our DFT code, with a smooth cutoff about 330 eV, Gaussian smearing of 0.01 eV, a dipole correction and a search for lower electronic states at each minimum and top. Structures, and every value that names no other method, are from r²SCAN+rVV10 on Γ alone, at its own lattice constant. The values of HSE06+rVV10, rev-vdW-DF2, RPBE are single points at those structures, and not their own minima or saddles. HSE06's rVV10 has our DFT code's own fitted damping. RPBE has no dispersion. Each value under energies includes the change that r²SCAN+rVV10 gave on a Γ-centred 3×3 k-mesh. The periodic cell is neutral, with one guest, and the sheet free-standing, with no substrate, metal film or field. Energies are static, with no zero-point or thermal terms, and with collinear spin and no spin–orbit coupling.", "search": "The learned potential PET-MAD-S 1.6 proposed the structures: it dropped the atom on up to ten spots of each face (or of one, where they're alike) and put it at 16 random places in the sheet, all within 2.3 Å of the defect's middle, and relaxed 14 ways through, of which 3 had their minima relaxed in DFT. The minima and tops given here were then relaxed in r²SCAN+rVV10, with every atom free and the cell fixed, the tops by a climbing elastic band. The atom was also dropped into the widest channel in r²SCAN+rVV10 itself. The path is the lowest over all those hops, which may be joined through copies by symmetry. Hops that looked far lower than the highest weren't climbed. No path was tried on which the atom stays behind in place of one of the sheet's, so a lower route may exist.", "lab_check": "The barriers are unchecked, as we found no measured one for a metal's passage through a known opening. Against related measurements, mostly on supported sheets or bulk crystals, r²SCAN+rVV10 missed two of our marks. Taking a top under the free atom's energy plus 0.3 eV as passable, it gave 4 of 5 reported outcomes (3 of them inferred with DFT's help), but not the only one that was blocked, Au at bilayer silica. For K on graphene it gave a binding 46% (0.46 eV) stronger, and a height just over 7% lower, than those on graphite, against marks of 25% and 7%. It met our marks on 6 bond lengths in graphene's holes (1.2% off on average; 4 are EXAFS fits of N-doped carbon powders) and on adatoms' sites and magnetism (5 of 6 right, but not Co's site).", "known_errors": "The search can miss a lower path or minimum. A second one, with other random starts and twice the effort, moved 5 of 58 random cases' barriers by over 0.1 eV: one down by 0.4 eV (53%), and four up by 8 to 14%. Another learned potential led DFT to a barrier over 0.1 eV lower in 2 of 27 (by 4 to 5%), and to such a deeper minimum in 1 of 28 (by 7% of its binding). Cells about twice as large moved 10 barriers by 0.05 eV on average (1.5% of their mean, but 45% of the smallest), and their binding energies by up to 7%, though the cases that depend most on the k-mesh weren't among them. In 4 cases VASP, on the same structures, differed by up to 0.02 eV in the barrier (at most 8%) and up to 0.13 eV in the binding energy (29% of that one).", "definitions": "A minimum counts if the guest has pulled none of the sheet's atoms from its place and lies within 3.1 Å of the defect's axis, or else only where no other was found. A landing is the lowest such one that an atom dropped from that side relaxed into, which can lie within the sheet, or at which the proposed paths stopped at over 2.1 Å from the middle on that side, if the way from there has the same top. A barrier is the path's top over that landing, so it leaves out the energy to get away again afterwards. The binding energy is the free atom's and the empty sheet's, less that of the deepest minimum that counts, which needn't lie on the path. A height is over the sheet's middle plane, as that lies about the atom. The solid metal is bcc Nb.", "empty_sheet": {"cell": "W27S52", "unstrained_lattice_constant_A": 3.17, "faces_are_alike": false, "widest_straight_channel_radius_to_the_nuclei_A": 1.66, "cell_moment_muB": {"r²SCAN+rVV10": 0.0, "HSE06+rVV10": 0.0, "rev-vdW-DF2": 0.0, "RPBE": 0.0}, "highest_filled_and_lowest_empty_level_from_the_upper_vacuum_eV": {"r²SCAN+rVV10": [-5.89, -4.6], "HSE06+rVV10": [-6.15, -4.44]}, "about": "This is the lowest form that was found from starts near the plain cut. One whose atoms have hopped to other sites could be lower.", "largest_move_as_the_opening_relaxed_A": 0.27}, "free_atom_moment_muB": {"r²SCAN+rVV10": 5.0, "HSE06+rVV10": 5.0, "rev-vdW-DF2": 5.0, "RPBE": 5.0}, "outcome": "On the way from below the atom meets a trap, out of which it has to climb about 2.6 eV in r²SCAN+rVV10, more than the barrier from that side.", "energies": {"barrier_from_above_eV": {"r²SCAN+rVV10": 4.25, "HSE06+rVV10": 4.25, "rev-vdW-DF2": 4.06, "RPBE": 4.02}, "barrier_from_below_eV": {"r²SCAN+rVV10": 1.0, "HSE06+rVV10": 0.99, "rev-vdW-DF2": 0.66, "RPBE": 0.86}, "binding_energy_eV": {"r²SCAN+rVV10": 5.79, "HSE06+rVV10": 5.93, "rev-vdW-DF2": 6.22, "RPBE": 5.17}, "top_over_the_free_atom_eV": {"r²SCAN+rVV10": -1.54, "HSE06+rVV10": -1.68, "rev-vdW-DF2": -2.16, "RPBE": -1.15}, "deepest_minimum_over_the_solid_metal_eV": {"r²SCAN+rVV10": 0.97}, "top_over_the_solid_metal_eV": {"r²SCAN+rVV10": 5.22}, "deepest_minimum_over_an_adatom_on_the_perfect_sheet_eV": {"r²SCAN+rVV10": -3.72, "HSE06+rVV10": -3.83, "rev-vdW-DF2": -3.8, "RPBE": -3.57}, "top_over_an_adatom_on_the_perfect_sheet_eV": {"r²SCAN+rVV10": 0.52, "HSE06+rVV10": 0.42, "rev-vdW-DF2": 0.26, "RPBE": 0.45}}, "agreement": {"barrier_from_above": "The 4 functionals span 0.23 eV (5% of r²SCAN+rVV10's value), and agree on the sign.", "binding_energy": "The 4 functionals span 1.05 eV (18% of r²SCAN+rVV10's value), and agree on the sign.", "top_over_the_free_atom": "The 4 functionals span 1.01 eV (66% of r²SCAN+rVV10's value), and agree on the sign."}, "rates": {"about": "log₁₀ of the passages a second of an atom at the upper landing, by Arrhenius's law with an assumed, and not calculated, attempt frequency of 10¹³ per second. It leaves out getting away on the far side, and the atom's leaving by easier ways.", "at_100_C": {"r²SCAN+rVV10": -44.4, "HSE06+rVV10": -44.4, "rev-vdW-DF2": -41.8, "RPBE": -41.3, "spread_in_decades": 3.1}, "at_400_C": {"r²SCAN+rVV10": -18.8, "HSE06+rVV10": -18.8, "rev-vdW-DF2": -17.4, "RPBE": -17.1, "spread_in_decades": 1.7}}, "landing_from_above": {"height_A": 1.94, "nearest_neighbours_A": {"W": [2.52, 2.64, 2.81], "S": [2.61, 2.72]}, "guest_hirshfeld_moment_muB": 0.34, "guest_bader_charge_e": 0.91, "largest_move_of_a_sheet_atom_A": 0.15, "cell_moment_muB": {"r²SCAN+rVV10": 1.0, "HSE06+rVV10": 1.0, "rev-vdW-DF2": 1.0, "RPBE": 1.0}, "highest_filled_and_lowest_empty_level_from_the_upper_vacuum_eV": {"r²SCAN+rVV10": [-4.92, -4.4], "HSE06+rVV10": [-5.14, -4.23]}}, "landing_from_below": {"height_A": -3.01, "nearest_neighbours_A": {"S": [2.39, 2.4, 2.4], "W": [2.97]}, "guest_hirshfeld_moment_muB": 2.43, "guest_bader_charge_e": 1.16, "largest_move_of_a_sheet_atom_A": 0.17, "cell_moment_muB": {"r²SCAN+rVV10": 3.0, "HSE06+rVV10": 3.0, "rev-vdW-DF2": 3.0, "RPBE": 3.0}, "highest_filled_and_lowest_empty_level_from_the_upper_vacuum_eV": {"r²SCAN+rVV10": [-5.09, -4.69], "HSE06+rVV10": [-5.32, -4.48]}}, "top_of_the_path": {"height_A": -2.23, "nearest_neighbours_A": {"S": [2.21, 2.3, 2.41], "W": [2.73, 2.91, 3.04]}, "guest_hirshfeld_moment_muB": 0.67, "guest_bader_charge_e": 1.22, "sheet_bonds_opened": ["S–W from 2.37 to 3.37 Å"], "largest_move_of_a_sheet_atom_A": 0.75, "cell_moment_muB": {"r²SCAN+rVV10": 1.0, "HSE06+rVV10": 1.0, "rev-vdW-DF2": 1.0, "RPBE": 1.0}, "highest_filled_and_lowest_empty_level_from_the_upper_vacuum_eV": {"r²SCAN+rVV10": [-5.18, -4.71], "HSE06+rVV10": [-5.47, -4.53]}, "energy_of_bending_the_sheet_alone_eV": 3.73}, "path": {"about": "From above to below, in r²SCAN+rVV10, without the finer mesh. Energies count from the landing from above, and the images' include the smearing's entropy.", "steps": [{"minimum_eV": 0.0, "height_A": 1.94, "nearest_neighbours_A": {"W": [2.52, 2.64, 2.81], "S": [2.61, 2.72]}}, {"hop": "climbed", "top_eV": 3.82, "images_height_A": [1.94, 1.72, 1.22, 0.99, 0.61, 0.38, -0.01, -0.09, -0.21], "images_eV": [0.0, 0.85, 2.08, 3.2, 3.44, 3.82, 3.16, 1.74, 1.19], "images_cell_moment_muB": [1.0, 1.0, 1.0, 1.0, 1.0, 1.0, 1.0, 1.0, 1.0]}, {"minimum_eV": 1.19, "height_A": -0.21, "nearest_neighbours_A": {"S": [2.42, 2.42, 2.45, 2.54], "W": [2.53, 3.0, 3.03, 3.06, 3.11, 3.27, 3.35]}}, {"hop": "climbed", "top_eV": 3.73, "images_height_A": [-0.21, -0.61, -1.21, -1.49, -1.54, -1.5, -1.56], "images_eV": [1.19, 2.5, 2.92, 3.03, 2.95, 3.73, 3.54], "images_cell_moment_muB": [1.0, 1.0, 1.0, 1.0, 1.0, 1.0, 1.0], "its_dips_relaxed": [{"minimum_eV": 2.83, "height_A": -1.48, "nearest_neighbours_A": {"S": [2.3, 2.32, 2.47], "W": [2.46, 2.92, 3.02, 3.39]}}]}, {"minimum_eV": 3.54, "height_A": -1.56, "nearest_neighbours_A": {"S": [2.29, 2.38, 2.54, 2.63], "W": [2.47, 2.68, 3.04, 3.4]}}, {"hop": "climbed", "top_eV": 4.22, "images_height_A": [-1.56, -2.23, -1.97, -2.12, -2.71], "images_eV": [3.54, 4.22, 2.9, 3.4, 3.67], "images_cell_moment_muB": [1.0, 1.0, 1.0, 1.0, 3.0], "its_dips_relaxed": [{"minimum_eV": 2.14, "height_A": -2.2, "nearest_neighbours_A": {"S": [2.18, 2.54, 2.6], "W": [2.68, 2.73, 3.18]}}]}, {"minimum_eV": 3.67, "height_A": -2.71, "nearest_neighbours_A": {"S": [2.29, 2.29, 2.35], "W": [3.13, 3.14, 3.21]}}, {"hop": "climbed", "top_eV": 3.78, "images_height_A": [-2.71, -2.92, -3.31, -3.48, -3.01], "images_eV": [3.67, 3.78, 3.72, 3.55, 3.23], "images_cell_moment_muB": [3.0, 3.0, 3.0, 3.0, 3.0]}, {"minimum_eV": 3.23, "height_A": -3.01, "nearest_neighbours_A": {"S": [2.39, 2.4, 2.4], "W": [2.97]}}], "crosses_this_far_from_the_axis_A": 1.1, "higher_paths_tops_eV": [4.53, 4.95]}, "structures": {"about": "Cartesian positions in Å, from r²SCAN+rVV10, of the guest and of 24 of the sheet's atoms about its way.", "cell": [[14.265, 8.236, 0.0], [-14.265, 8.236, 0.0], [0.0, 0.0, 17.0]], "empty": ["W 2.26 -0.50 -0.12", "S 3.82 -1.36 1.51", "S 3.96 -1.36 -1.60", "S -3.84 1.38 1.53", "S -3.96 1.39 -1.59", "W -0.72 -0.42 -0.20", "S 0.77 -1.39 -1.75", "W -2.30 2.25 -0.09", "S -0.82 1.36 -1.75", "W 0.70 2.21 -0.12", "S 2.15 1.24 1.50", "S 2.37 1.37 -1.62", "S 0.73 3.99 1.51", "S 0.80 4.10 -1.60", "W 3.91 2.26 0.03", "W -2.32 -3.15 -0.02", "S -0.73 -4.01 1.53", "S -0.77 -4.12 -1.59", "W 0.80 -3.12 -0.10", "S 2.33 -4.03 1.52", "S 2.36 -4.13 -1.60", "W -3.89 -0.43 -0.02", "S -2.17 -1.25 1.49", "S -2.35 -1.36 -1.65"], "landing_from_above": ["Nb 0.61 -0.99 1.71", "W 2.32 -0.48 -0.22", "S 3.81 -1.38 1.47", "S 4.03 -1.41 -1.65", "S -3.81 1.40 1.50", "S -3.98 1.38 -1.62", "W -0.72 -0.41 -0.35", "S 0.82 -1.41 -1.85", "W -2.32 2.30 -0.16", "S -0.80 1.45 -1.83", "W 0.67 2.22 -0.13", "S 2.05 1.18 1.55", "S 2.36 1.44 -1.65", "S 0.71 3.99 1.52", "S 0.80 4.13 -1.58", "W 3.89 2.24 0.05", "W -2.33 -3.16 -0.03", "S -0.72 -3.98 1.54", "S -0.80 -4.13 -1.59", "W 0.81 -3.12 -0.12", "S 2.35 -4.03 1.51", "S 2.41 -4.16 -1.61", "W -3.88 -0.43 -0.03", "S -2.09 -1.24 1.48", "S -2.45 -1.41 -1.70"], "landing_from_below": ["Nb -0.88 -0.51 -3.20", "W 2.31 -0.38 -0.16", "S 3.81 -1.32 1.50", "S 3.99 -1.34 -1.60", "S -3.85 1.35 1.54", "S -3.99 1.38 -1.61", "W -0.79 -0.45 -0.23", "S 0.86 -1.38 -1.79", "W -2.33 2.18 -0.12", "S -0.77 1.44 -1.79", "W 0.82 2.18 -0.16", "S 2.23 1.28 1.52", "S 2.46 1.42 -1.68", "S 0.76 3.96 1.49", "S 0.84 4.12 -1.60", "W 3.95 2.28 0.02", "W -2.35 -3.19 -0.03", "S -0.75 -4.01 1.54", "S -0.80 -4.14 -1.60", "W 0.73 -3.10 -0.12", "S 2.29 -4.00 1.51", "S 2.36 -4.12 -1.59", "W -3.94 -0.44 -0.03", "S -2.20 -1.27 1.46", "S -2.50 -1.44 -1.69"], "top_of_the_path": ["Nb 0.52 0.15 -2.52", "W 2.33 -0.58 -0.36", "S 3.76 -1.37 1.43", "S 4.09 -1.43 -1.67", "S -3.87 1.37 1.58", "S -4.09 1.41 -1.58", "W -0.92 -0.04 -0.21", "S 1.07 -1.96 -2.14", "W -2.45 2.26 -0.12", "S -1.01 1.76 -1.92", "W 0.77 2.27 -0.36", "S 2.11 1.16 1.28", "S 2.48 1.41 -1.88", "S 0.73 3.92 1.42", "S 0.80 4.26 -1.69", "W 3.92 2.25 -0.06", "W -2.28 -3.12 -0.05", "S -0.70 -3.98 1.52", "S -0.78 -4.20 -1.58", "W 0.87 -3.23 -0.15", "S 2.36 -4.05 1.54", "S 2.45 -4.30 -1.58", "W -3.93 -0.42 -0.02", "S -2.12 -1.20 1.47", "S -2.33 -1.27 -1.67"]}, "run_times": ["relaxation with r²SCAN+rVV10 in our DFT code (3 atoms): 5 s on 8 vCPUs (AMD EPYC).", "starting structures, relaxed by the learned potential PET-MAD-S 1.6 (79 atoms): 59 s on 4 vCPUs (AMD EPYC).", "r²SCAN+rVV10 relaxations in our DFT code, with searches for lower electronic states, 30 runs (79 to 80 atoms): 67 to 1,577 s each on 16 vCPUs (AMD EPYC, AMD EPYC 9755, Intel Xeon).", "a search for resting places and paths, by the learned potential PET-MAD-S 1.6 (80 atoms): 1,495 s on 8 vCPUs (AMD EPYC).", "r²SCAN+rVV10 climbing elastic band in our DFT code, with a search for lower electronic states at its top, 7 runs (80 atoms): 662 to 3,253 s each on 16 vCPUs (AMD EPYC, AMD EPYC 9755, Intel Xeon).", "single points in our DFT code, with searches for lower electronic states, by r²SCAN+rVV10, rev-vdW-DF2, RPBE, 5 runs (1 to 80 atoms): 87 to 1,092 s each on 16 vCPUs (AMD EPYC, AMD EPYC 9755).", "HSE06+rVV10 single point in our DFT code, started from r²SCAN+rVV10's, with searches for lower electronic states, 3 runs (80 atoms): 35 to 45 s each on one H100.", "single points in our DFT code, with searches for lower electronic states, by r²SCAN+rVV10 (79 atoms): 126 s on 16 vCPUs (AMD EPYC).", "HSE06+rVV10 single point in our DFT code, started from r²SCAN+rVV10's, with searches for lower electronic states, 2 runs (1 to 79 atoms): 16 to 23 s each on one H200.", "r²SCAN+rVV10 relaxation of the solid metal in our DFT code (1 atoms): 13 s on 8 vCPUs (AMD EPYC)."]}